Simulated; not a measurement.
{"formula": "Fr4CaMg3F12", "space_group": "R-3m", "property": "relaxed structure and formation energy", "method": {"name": "r²SCAN", "program": "dft", "known_error": "On oxides and halides in our tests, it missed measured formation enthalpies by 0.07 eV per atom and volumes by 1% on average."}, "notes": ["A learned potential took the relaxation's first steps, and DFT finished it. No distortion of lower symmetry was looked for, except any that an order of spins or orbitals brings, so the crystal may be unstable against one.", "The values with spin–orbit coupling rest on a further run, with no atom moved. All the others leave it out.", "The hull is built from a list of measured and predicted phases of these elements, in the same method. Most of those were relaxed by a learned potential and then loosely by DFT, which in a few left the potential's cell as it was.", "A label such as Fr1 counts that element's sites, in the structure's order.", "Our list of phases has no other structure of this formula, so none was compared.", "Nearly all the compounds of Fr from which the hull is built are copies of like elements' compounds, so a missing competing phase is likelier than usual.", "Francium has no stable isotope, so this crystal is radioactive.", "The gap of a halide in r²SCAN is typically 25 to 35% too narrow, by our tests.", "With spin–orbit coupling a gap in r²SCAN is usually too narrow, so it needn't be nearer the real one than the gap without."], "structure": {"cell": {"a": 6.338, "c": 30.022}, "sites": [["Fr", "6c", 0, 0, 0.1314], ["Fr", "6c", 0, 0, 0.2833], ["Ca", "3a", 0, 0, 0], ["Mg", "3b", 0, 0, 0.5], ["Mg", "6c", 0, 0, 0.4087], ["F", "18h", 0.1355, 0.8645, 0.4563], ["F", "18h", 0.1569, 0.8431, 0.6249]], "relaxed_in": "r²SCAN", "before_relaxation": {"source": "a guess, made by putting other elements into another crystal's structure, with its cell estimated from like compounds, by learned potentials and a fit to DFT's volumes", "space_group": "R-3m", "cell": {"a": 6.328, "c": 30.307}, "sites": [["Fr", "6c", 0, 0, 0.1311], ["Fr", "6c", 0, 0, 0.2834], ["Ca", "3a", 0, 0, 0], ["Mg", "3b", 0, 0, 0.5], ["Mg", "6c", 0, 0, 0.4091], ["F", "18h", 0.1384, 0.8616, 0.4565], ["F", "18h", 0.1574, 0.8426, 0.6247]]}}, "values": {"formation_energy_eV_per_atom": -3.529, "energy_above_hull_meV_per_atom": 0, "band_gap_eV": 7.33, "gap_is_direct": false, "least_direct_gap_eV": 7.39, "density_g_per_cm3": 5.88, "volume_Å3_per_atom": 17.4, "magnetic_order": "none", "formation_energy_with_spin_orbit_eV_per_atom": -3.529, "band_gap_with_spin_orbit_eV": 7.05, "least_direct_gap_with_spin_orbit_eV": 7.05, "dimensions_of_bonding": 3, "is_polar": false, "nearest_neighbours_Å": {"Mg–F": 1.98, "Ca–F": 2.31, "Fr–F": 3.08}, "neighbours": {"Fr1": "12 F (6 at 3.20, 3 at 3.22 and 3 at 3.31 Å) [FrF₁₂ anticuboctahedron]", "Fr2": "12 F (3 at 3.08, 6 at 3.18 and 3 at 3.25 Å) [FrF₁₂ cuboctahedron]", "Ca": "6 F at 2.31 Å [CaF₆ octahedron, angles 87 to 93°]", "Mg1": "6 F at 1.98 Å [MgF₆ octahedron, angles 81 to 99°]", "Mg2": "6 F (3 at 2.00 and 3 at 2.06 Å) [MgF₆ octahedron, angles 77 to 97°]", "F1": "2 Mg at 1.98 and 2.06 Å (85° apart) and 4 Fr (1 at 3.08, 2 at 3.20 and 1 at 3.22 Å)", "F2": "1 Mg at 2.00 Å, 1 Ca at 2.31 Å and 4 Fr (2 at 3.18, 1 at 3.25 and 1 at 3.31 Å)"}, "shortest_distances_of_other_pairs_Å": {"Mg–Mg": 2.74, "Fr–Mg": 3.74, "Fr–Ca": 3.94}, "lowest_mixture_of_other_formulas": [{"formula": "Fr4Mg3F10", "space_group": "Cmce", "share_of_atoms": 0.85, "formation_energy_eV_per_atom": -3.396, "structure_is_by_analogy": true}, {"formula": "CaF2", "space_group": "Fm-3m", "share_of_atoms": 0.15, "formation_energy_eV_per_atom": -4.245, "structure_is_from": "the Materials Project"}], "energy_above_that_mixture_meV_per_atom": -5}, "notes_on_the_results": {"notes": ["Through its 6 F, Ca shares corners with 6 Mg. Through its 6 F, Mg1 shares faces with 2 Mg. Through its 6 F, Mg2 shares a face with 1 Mg, and corners with 3 Ca. That count leaves out Fr.", "The formation energy is relative to bcc Fr (a calculated form, as the solid has never been made), fcc Ca, hcp Mg and F₂ molecules.", "The relaxed crystal is itself among the listed phases, one built by analogy with a form of Cs₄CaMg₃F₁₂.", "No moments survive from a start with parallel spins.", "The band gap is indirect, from the zone-boundary point k = (0, 0.5, 1) to Γ. The least direct gap lies at Γ. Here k is in the reciprocal axes of the conventional cell."]}, "run_times": {"relaxation_and_ground_state": ["The learned potential PET-MAD, first guess at the structure, which DFT may not use (20 atoms): 10 s on 4 vCPUs (Intel Xeon).", "r²SCAN single point, 3 runs (20 atoms): from 13 s (25 k-points) to 50 s (36 k-points, spin-polarised) on 4 vCPUs, summing to 77 s.", "r²SCAN relaxation (20 atoms, 36 k-points, 6 steps): 22 s on 16 vCPUs (Intel Xeon).", "r²SCAN single point with band energies (20 atoms, 32 k-points, bands at 39 k-points): 7 s on 16 vCPUs (AMD EPYC).", "r²SCAN single point with band energies (20 atoms, 32 k-points, bands at 19 k-points): 27 s on 4 vCPUs (Intel Xeon).", "r²SCAN+SOC single point with band energies, 2 runs (20 atoms, 25 k-points): 63 s (bands at 10 k-points) and 2.3 min (with a search for the band edges over many further k-points) on 16 vCPUs.", "Together these used 69 vCPU-minutes."]}}